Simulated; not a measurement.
{"reaction": "Ga(iBu)3 → Ga(iBu)2 + iBu", "what": "Loss of iBu from triisobutylgallium as a radical, in the gas", "ligands": {"iBu": "isobutyl"}, "about": "Each species is calculated as one uncharged molecule in vacuum, in its lowest form found, whatever its form in a real solid, liquid or vapour. Molecules are chosen to fill series, and some have never been made.", "series": ["Loss of iBu from M(iBu)3 as a radical, in the gas", "Loss of X from GaX3 as a radical, in the gas", "Loss of iBu from Ga(iBu)Z2 as a radical, in the gas"], "method": {"program": "The DFT code, in Gaussian basis sets, with all electrons and scalar relativity (X2C).", "structures": "Shapes, conformers and spins were searched with the learned potential OrbMol-v2. The lowest few of each spin were then relaxed in PBE0-D3(BJ), which also gave the harmonic vibrations. That used x2c-TZVPPall on C and H, and the energies' basis on other atoms.", "energies": "Single points on those structures, each with a search for lower electronic states, in x2c-TZVPPall (quadruple zeta from K on) with added diffuse functions, and with no counterpoise correction. Open shells are unrestricted, and so is a singlet where that lowers it. Each species has the spin that is lowest in ωB97M-V, which is the main method. ωB97M(2) is a double hybrid.", "CCSD(T)": "On restricted Hartree–Fock orbitals, in x2c-TZVPPall, plus MP2's change on going to x2c-QZVPPall with added diffuse functions. Hf to Hg instead have cc-pwCVTZ-PP and cc-pwCVQZ-PP, with core potentials. The valence is correlated, with any shells just under it, and the rest is frozen. It isn't extrapolated to a complete basis.", "thermal_terms": "An ideal gas at 1 bar, of rigid rotors with PBE0-D3(BJ)'s unscaled harmonic vibrations. The entropy of modes under about 100 cm⁻¹ is damped by Grimme's formula. Only one conformer counts, so entropies and free energies of floppy molecules are rough. All the methods share these terms, and the spin–orbit shift.", "charges_and_bond_orders": "Intrinsic charges and spin populations come from the DFT code's own form of intrinsic atomic orbitals, and bond orders are Wiberg–Mayer indices in similar orbitals.", "spin_orbit_coupling": "Only degenerate radicals' first-order lowering is counted, from their PBE0 orbitals, or for a free atom from the DFT code's built-in PBE atom."}, "check_against_measurements": "This reaction counts as unchecked, as the check had too few cases like it. On 36 measured main-group bond enthalpies (nearly all to H, halogens or alkyls, and none of them to Ga or In), ωB97M-V is off by a mean of 10 kJ/mol (3.1%), and passes the marks that were set beforehand.", "check_of_the_search": "Of 139 random reactions that were searched again, with 2.5 times the effort and other random starts, 0 of 263 species and 2 of 32 saddles came out over 4 kJ/mol lower. The largest fall in a barrier was 41 kJ/mol (13%). The reaction enthalpies moved by a mean of 0.1 kJ/mol (0.04%). That leaves out 1 whose repeat hadn't ended.", "products_less_reactants": {"enthalpy_at_298_K_kJ_per_mol": {"ωB97M-V": 306.9, "PBE0-D3(BJ)": 290.8, "r²SCAN-D4": 276.9, "ωB97M(2)": 311.0, "CCSD(T)": 310.0}, "agreement": "The 5 values agree on its sign. They span 34 kJ/mol, or 11% of ωB97M-V's.", "its_parts_kJ_per_mol": {"ωB97M-V electronic energy": 319.4, "spin–orbit shift": 0.0, "PBE0-D3(BJ) zero-point energy": -14.6, "heating to 298 K": 2.1}, "PBE0-D3(BJ)_entropy_at_298_K_J_per_mol_K": 222, "ωB97M-V_Gibbs_energy_at_1_bar_kJ_per_mol": {"298 K": 241, "500 K": 193, "700 K": 146}, "D3(BJ)_dispersion's_part_of_PBE0's_value_kJ_per_mol": 16.7}, "the_broken_bond_in_PBE0-D3(BJ)": {"ligand": "iBu", "distances_Å": {"Ga–C": 1.976}, "bond_order": 0.86, "relaxed_force_constant_N_per_m": 215, "ligand's_intrinsic_charge_e": -0.28, "ligand's_Bader_charge_e": -0.43, "electronic_energy_to_part_the_unrelaxed_fragments_kJ_per_mol": 341, "their_relaxation_afterwards_kJ_per_mol": {"the rest": -2, "the ligand": -37}}, "ceilings_on_the_rate": {"method": "A rough ceiling, as no path was searched: the equilibrium constant, times the rate at which the two products would rejoin if every collision of hard spheres 5 Å across did so, and at most kT/h. A barrier to rejoining, a change of spin or the need to line up makes the real rate lower, perhaps by powers of ten. It's the forward rate alone, in the high-pressure limit, so a small molecule at a reactor's pressure can be far slower, and a surface far faster. The rates aren't checked against measurements, and an error of 10 kJ/mol changes one 8-fold at 300 °C. The methods share their entropies, whose error can be tenfold too, and isn't in the spread.", "200 °C": {"log10_of_the_rate_per_s": {"ωB97M-V": -12.3, "PBE0-D3(BJ)": -10.5, "r²SCAN-D4": -9.0, "ωB97M(2)": -12.7, "CCSD(T)": -12.6}, "spread_across_methods_in_powers_of_ten": 3.8, "in_ωB97M-V": {"set_by": "the products' parting", "ΔH_kJ_per_mol": 306, "log10_of_the_prefactor_of_exp(−ΔH/RT)_per_s": 21.5}}, "300 °C": {"log10_of_the_rate_per_s": {"ωB97M-V": -6.3, "PBE0-D3(BJ)": -4.8, "r²SCAN-D4": -3.6, "ωB97M(2)": -6.7, "CCSD(T)": -6.6}, "spread_across_methods_in_powers_of_ten": 3.1, "in_ωB97M-V": {"set_by": "the products' parting", "ΔH_kJ_per_mol": 306, "log10_of_the_prefactor_of_exp(−ΔH/RT)_per_s": 21.5}}, "400 °C": {"log10_of_the_rate_per_s": {"ωB97M-V": -2.1, "PBE0-D3(BJ)": -0.9, "r²SCAN-D4": 0.2, "ωB97M(2)": -2.4, "CCSD(T)": -2.4}, "spread_across_methods_in_powers_of_ten": 2.7, "in_ωB97M-V": {"set_by": "the products' parting", "ΔH_kJ_per_mol": 305, "log10_of_the_prefactor_of_exp(−ΔH/RT)_per_s": 21.5}}}, "species": [{"species": "Ga(iBu)3", "name": "triisobutylgallium", "formula": "C12H27Ga", "spin": "singlet", "starts_relaxed": {"by the learned potential": 48, "by DFT, until clearly higher": 2}, "in_PBE0-D3(BJ)": {"bonds_to_the_centre": [{"ligand": "iBu", "count": 3, "distances_Å": {"Ga–C": 1.976}, "bond_order": 0.86, "relaxed_force_constant_N_per_m": 215, "ligand's_intrinsic_charge_e": -0.28}], "angles_degrees": {"C–Ga–C": [120]}, "centre's_charge_e": {"intrinsic": 0.84, "Bader": 1.28}, "dipole_moment_D": 0.27, "highest_filled_level_eV": -6.82, "orbital_gap_eV": 6.34, "zero_point_energy_kJ_per_mol": 954.0, "entropy_at_298_K_J_per_mol_K": 578, "strongest_harmonic_infrared_bands_[cm⁻¹,km/mol]": [[3016, 99], [3028, 171], [3062, 67], [3091, 119], [3112, 266]], "atoms_Å": "Ga 0.000 0.000 0.000; C -2.800 3.095 -1.152; C -1.473 2.412 -0.850; C -0.500 2.606 -2.004; C -1.659 0.929 -0.540; H -2.669 4.162 -1.349; H -3.498 2.988 -0.319; H -3.267 2.647 -2.035; H -1.041 2.898 0.035; H -0.359 3.663 -2.242; H 0.486 2.189 -1.776; H -0.870 2.109 -2.905; H -2.382 0.804 0.276; H -2.100 0.421 -1.406; C 0.320 -1.508 -2.945; C -0.323 -2.303 -1.817; C -0.182 -3.798 -2.072; C 0.266 -1.902 -0.466; H 0.164 -0.432 -2.822; H -0.088 -1.787 -3.920; H 1.399 -1.686 -2.972; H -1.394 -2.065 -1.810; H -0.665 -4.380 -1.284; H 0.874 -4.083 -2.095; H -0.628 -4.088 -3.027; H -0.187 -2.502 0.333; H 1.336 -2.140 -0.444; C 3.787 1.212 1.714; C 2.796 0.524 0.785; C 3.158 0.790 -0.670; C 1.359 0.952 1.073; H 4.813 0.886 1.524; H 3.555 1.005 2.761; H 3.749 2.297 1.575; H 2.874 -0.557 0.955; H 2.504 0.242 -1.356; H 4.185 0.493 -0.892; H 3.061 1.855 -0.900; H 1.121 0.778 2.131; H 1.257 2.033 0.922"}}, {"species": "Ga(iBu)2", "name": "diisobutylgallium", "formula": "C8H18Ga", "spin": "doublet", "⟨S²⟩_in_ωB97M-V": 0.753, "starts_relaxed": {"by the learned potential": 32, "by DFT, until clearly higher": 3}, "in_PBE0-D3(BJ)": {"bonds_to_the_centre": [{"ligand": "iBu", "count": 2, "distances_Å": {"Ga–C": 2.004}, "bond_order": 0.89, "relaxed_force_constant_N_per_m": 180, "ligand's_intrinsic_charge_e": -0.25}], "angles_degrees": {"C–Ga–C": [117]}, "centre's_charge_e": {"intrinsic": 0.49, "Bader": 0.78}, "centre's_intrinsic_spin_population": 0.74, "dipole_moment_D": 0.9, "highest_filled_level_eV": -4.72, "orbital_gap_eV": 2.89, "zero_point_energy_kJ_per_mol": 633.2, "entropy_at_298_K_J_per_mol_K": 486, "strongest_harmonic_infrared_bands_[cm⁻¹,km/mol]": [[3017, 56], [3025, 68], [3091, 88], [3102, 66], [3115, 143]], "atoms_Å": "Ga 0.000 0.000 0.000; C 2.770 1.020 1.516; C 1.540 0.808 2.388; C 1.948 0.566 3.837; C 0.683 -0.338 1.854; H 3.395 1.833 1.892; H 3.380 0.113 1.488; H 2.499 1.267 0.484; H 0.944 1.729 2.360; H 2.552 -0.342 3.916; H 2.540 1.398 4.229; H 1.074 0.441 4.478; H -0.203 -0.492 2.482; H 1.244 -1.277 1.875; C -1.728 1.446 -2.623; C -0.641 2.246 -1.923; C 0.699 2.065 -2.620; C -0.539 1.885 -0.448; H -1.497 0.377 -2.591; H -1.823 1.738 -3.671; H -2.699 1.591 -2.143; H -0.911 3.308 -1.998; H 1.486 2.644 -2.130; H 0.654 2.377 -3.666; H 0.998 1.011 -2.602; H 0.186 2.529 0.064; H -1.501 2.032 0.061"}}, {"species": "iBu", "name": "isobutyl radical", "formula": "C4H9", "smiles": "[CH2]C(C)C", "spin": "doublet", "⟨S²⟩_in_ωB97M-V": 0.753}], "run_times": ["search over shapes, conformers and spins, with the learned potential OrbMol-v2, 3 runs (13 to 40 atoms): 25 to 742 s each on 4 vCPUs (AMD EPYC).", "PBE0-D3(BJ) relaxations and vibrations, in the DFT code, 2 runs (27 to 40 atoms): 388 to 448 s each on 16 vCPUs (AMD EPYC).", "single points in four functionals, with PBE0's charges and bond orders, in the DFT code, 2 runs (27 to 40 atoms): 150 to 290 s each on 16 vCPUs (AMD EPYC).", "PBE0-D3(BJ) relaxations and vibrations, in the DFT code (13 atoms): 43 s on 4 vCPUs (AMD EPYC).", "single points in four functionals, with PBE0's charges and bond orders, in the DFT code (13 atoms): 35 s on 4 vCPUs (AMD EPYC).", "CCSD(T) in a triple-zeta basis, and MP2 in a quadruple-zeta one, in the DFT code, 2 runs (27 to 40 atoms): 71 to 79 s each on one H200.", "CCSD(T) in a triple-zeta basis, and MP2 in a quadruple-zeta one, in the DFT code (13 atoms): 80 s on 8 vCPUs (AMD EPYC).", "PBE0-D3(BJ) single points of the two unrelaxed fragments, in the DFT code (27 atoms): 13 s on 16 vCPUs (AMD EPYC)."]}